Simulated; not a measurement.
{"formula": "YRhGe3", "space_group": "I4mm", "property": "optical response and colour of a metal", "method": {"name": "r²SCAN", "program": "dft", "known_error": "In our tests on 21 metals, its reflectance near 633 nm missed the measured one by 4 percentage points in the median, but by 19 to 28 in copper, TiN and AuAl₂, and in an earlier test by 38 in VN."}, "notes": ["The spectrum is that of independent particles, without local fields or spin–orbit coupling. The free electrons' damping isn't calculated, but taken as 0.1 eV. The transitions between bands are smeared by 0.1 eV, and their lifetimes, which would smooth peaks and dips, are left out.", "A reflectance is a flat surface's at normal incidence, and the colour is that of its mirror reflection in daylight. They and ε are means over polarisations. The film is free-standing and has that mean ε, and the sunlight is AM1.5G. The sphere is far smaller than the wavelength, and a value for a range is a mean over photon energy.", "The lowest plasmon is taken as the first energy at which ε₁ rises through zero with an ε₂ under 2, or under 5 if that zero is sharp. The strongest peak of energy loss can lie far higher. Over 8 eV ε₁ often grazes zero, so the plasmon can be many eV wide, and another zero could have counted. Its energy hasn't been tested against measurement."], "values": {"unscreened_plasma_energy_of_free_electrons_eV": 4.07, "polarisation_of_plasmon_and_onset": "none, as they are those of the mean ε", "lowest_plasmon_eV": 16.71, "interband_onset_eV": null, "reflectance_percent": {"450 nm": 55, "550 nm": 55, "633 nm": 60, "650 nm": 61}, "permittivity_at_633_nm": {"ε1": -1.4, "ε2": 26}, "interband_ε2": {"0.5 eV": 28, "0.75 eV": 26, "1 eV": 35, "1.25 eV": 29, "1.5 eV": 29, "2 eV": 25, "3 eV": 19, "5 eV": 9.6}, "plasmonic_quality_−ε1/ε2_at_633_nm": 0.06, "colour_CIELAB": {"L*": 80, "a*": 4, "b*": 1, "C*": 4}, "sunlight_absorbed_by_an_opaque_piece_percent": 42, "daylight_through_a_10_nm_film_percent": 20, "width_of_hyperbolic_range_eV": 0.0, "absorption_of_a_small_sphere_in_water_um2_per_um3": {"400 to 700 nm": 11, "700 to 1350 nm": 3.9}, "mean_interband_ε2_from_800_to_2500_nm": 29}, "structure": {"cell": {"a": 4.339, "c": 10.021}, "sites": [["Y", "2a", 0, 0, 0], ["Rh", "2a", 0, 0, 0.338], ["Ge", "2a", 0, 0, 0.5731], ["Ge", "4b", 0, 0.5, 0.2325]], "relaxed_in": "r²SCAN", "starting_structure": "a calculated one from the Open Quantum Materials Database"}, "ground_state": {"method": "r²SCAN", "program": "dft", "energy_above_hull_meV_per_atom": 64, "magnetic_order": "none"}, "notes_on_the_results": {"notes": ["The mean ε₁ first rises through zero at 0.68 eV, but with an ε₂ of 30 that is too damped to count as a plasmon. The lowest zero that is sharp, or has little loss, is the plasmon at 16.71 eV.", "Up to 8 eV, the mean ε₂ of the transitions between bands has local peaks of 35 at 1.0 eV and 37 at 1.7 eV. It is already over 1 at 0.3 eV, the lowest energy that is looked at, so no onset is given. A clear window, in which it stays under 1 just above the plasmon, is looked for only where the plasmon lies under 5 eV.", "At 633 nm, by axis, ε is −7.9 + 28i across c and 11 + 23i along c. Depending on the polarisation, it reflects 64% across c and 51% along c, a contrast of 13 points.", "The absorption of a small sphere of it in water has no strong, clear peak between 0.5 and 5 eV, but rises to 54 μm² per μm³ by 5 eV. The sphere's plasmon needs ε₁ near −3.5 and a small ε₂.", "From 1.73 eV to 2.79 eV, ε₁ is negative for one polarisation and positive for another, and that is the widest of several such stretches. But to count as hyperbolic it has to be larger in size than ε₂ in both, and no such range is 0.05 eV wide. Within that stretch it comes nearest at 1.96 eV, where ε is −7.9 + 28i across c and 11 + 23i along c."]}, "run_times": {"this_property": ["r²SCAN single point with independent-particle optics (5 atoms, 600 k-points, 75 bands, k·p interpolation between the k-points): 53 s on 4 vCPUs (Intel Xeon)."]}}